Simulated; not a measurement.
{"formula": "AgMgHg2F8", "space_group": "P-1", "property": "refractive index and optical absorption", "method": {"name": "r²SCAN by independent particles, moved to HSE06's gap, without excitons, local fields, phonons or spin–orbit coupling", "program": "dft", "known_error": "We have no test on magnets, and in our tests on 54 other crystals with direct gaps over 1.2 eV, it missed the refractive index measured below the gap by 3% on average."}, "notes": ["The onsets share the error of HSE06's gap. We have no test on such magnets, and in our tests on 44 magnetic insulators of 3d metals HSE06 missed the measured gap by 0.7 eV on average.", "The remaining notes are on the crystal's structure and ground state.", "r²SCAN can choose the wrong magnetic order, or give one to a crystal that really has none."], "caution": "Some of these results are doubtful; see the notes after them.", "structure": {"cell": {"a": 4.387, "b": 5.245, "c": 7.161, "alpha": 86.29, "beta": 90.42, "gamma": 87.23}, "sites": [["Ag", "1a", 0, 0, 0], ["Mg", "1b", 0, 0, 0.5], ["Hg", "2i", 0.4293, 0.5227, 0.736], ["F", "2i", 0.0996, 0.2801, 0.3006], ["F", "2i", 0.1399, 0.1602, 0.7387], ["F", "2i", 0.3655, 0.7738, 0.4709], ["F", "2i", 0.3765, 0.7398, 0.0088]], "relaxed_in": "r²SCAN", "starting_structure": "a calculated one from the Alexandria database"}, "values": {"refractive_index_at_long_wavelengths": 1.7, "electronic_permittivity": 2.89, "refractive_index_at_589_nm": 1.75, "refractive_index_at_589_nm_by_polarisation": {"at 48° from b": 1.64, "at 38° from c": 1.77, "at 44° from b": 1.84}, "birefringence_at_long_wavelengths": 0.148, "birefringence_at_589_nm": 0.203, "abbe_number": 13, "onset_of_direct_absorption_at_1_per_μm_eV": 2.96, "onset_above_band_gap_eV": 0.01, "onset_of_direct_absorption_at_10_per_μm_eV": 2.97, "direct_absorption_at_589_nm_per_μm": 0, "efficiency_of_an_ideal_solar_cell_0.5_μm_thick_by_direct_absorption_percent": 2.8}, "ground_state": {"method": "r²SCAN", "program": "dft", "energy_above_hull_meV_per_atom": 57, "magnetic_order": "antiferromagnetic"}, "notes_on_the_results": {"notes": ["Every transition is moved up by 1.67 eV, which makes the least direct gap 2.96 eV, as in HSE06. That is also its band gap, to within 0.02 eV.", "The transition across r²SCAN's least direct gap is weak: its Kane energy 2|p|²/m is 0.05 eV, as a mean over polarisations. No transition at that point up to 3.0 eV higher has a mean Kane energy of 1 eV. But absorption is strong just above that gap, so the transition across the least direct gap doesn't describe the edge.", "Some polarisation reaches 1 per μm at 2.96 eV, and each has done so by 3.44 eV. But they don't all reach it at once until 3.76 eV.", "Up to 10 eV, the mean ε₂, smoothed by 0.1 eV, has peaks of 1.1 at 3.7 eV and 2.0 at 6.0 eV.", "Sunlight (AM1.5G) offers 2.2 mA/cm² above the band gap of 2.94 eV, of which a film 500 nm thick on a mirror, with no reflection at its front, absorbs 1.2. With only the radiative loss of a perfect absorber with that gap, a film's efficiency would be 2.8%. That is as uncertain as the absorption near the edge.", "The shift exceeds the gap that it corrects, so the strength of the absorption near the edge is uncertain. Where that absorption is strong, the index is uncertain too, even at long wavelengths. In a magnet one shift for all transitions is crude, and those within an ion's own shell, which colour many such crystals, are missing. If p, d or f levels of Hg form a band edge, spin–orbit coupling mixes them, which can brighten a weak or forbidden transition, though not one that parity forbids, and can shrink the spread between polarisations.", "The remaining notes are on the crystal's structure and ground state.", "Without a U, the gap in r²SCAN of a compound with moments on an open d shell can be several times too narrow."]}, "run_times": {"this_property": ["HSE06 single point with band energies (24 atoms, 24 k-points, bands at 5 k-points, spin-polarised): 2.9 min on 16 vCPUs (Intel Xeon).", "r²SCAN single point with independent-particle optics (24 atoms, 120 k-points, 60-point k-mesh for the optics, 196 bands, k·p interpolation between the k-points, spin-polarised): 2.1 min on 16 vCPUs (Intel Xeon).", "r²SCAN single point with independent-particle optics (24 atoms, 120 k-points, 1 k-point for the optics, 31 empty bands, spin-polarised): 63 s on 16 vCPUs (Intel Xeon).", "Together these used 97 vCPU-minutes."]}}